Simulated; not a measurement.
{"formula": "Na7Al(CO3)2(HCO3)2F4", "space_group": "P-1", "property": "band gap", "method": {"name": "HSE06, without phonons or spin–orbit coupling, but for the values that name the coupling", "program": "dft"}, "notes": ["Coordinates of k are in the reciprocal axes of the conventional cell."], "structure": {"cell": {"a": 6.418, "b": 6.602, "c": 8.791, "alpha": 80.32, "beta": 82.55, "gamma": 61.93}, "sites": [["Na", "1a", 0, 0, 0], ["Na", "1c", 0, 0.5, 0], ["Na", "1d", 0.5, 0, 0], ["Na", "2i", 0.3414, 0.3849, 0.6418], ["Na", "2i", 0.3417, 0.8813, 0.6439], ["Al", "1e", 0.5, 0.5, 0], ["H", "2i", -0.0026, 0.7636, 0.5075], ["C", "2i", 0.1754, 0.1126, 0.2998], ["C", "2i", 0.1845, 0.6119, 0.2851], ["O", "2i", 0.0291, 0.7662, 0.6184], ["O", "2i", 0.0273, 0.2591, 0.6615], ["O", "2i", 0.16, 0.132, 0.1568], ["O", "2i", 0.2164, 0.6082, 0.1354], ["O", "2i", 0.3534, 0.4946, 0.3733], ["O", "2i", 0.3596, 0.9929, 0.3732], ["F", "2i", 0.3596, 0.3921, 0.8916], ["F", "2i", 0.3661, 0.7864, 0.8935]], "relaxed_in": "r²SCAN", "starting_structure": "a measured one from the Crystallography Open Database"}, "values": {"band_gap_eV": 7.01, "gap_type": "indirect, but nearly direct", "valence_top_at": "zone-boundary point k = (0.5, 0, 0)", "conduction_bottom_at": "Γ", "least_direct_gap_eV": 7.04, "least_direct_gap_at": "Γ", "band_gap_with_spin_orbit_eV": 7.01}, "ground_state": {"method": "r²SCAN", "program": "dft", "energy_above_hull_meV_per_atom": 0, "band_gap_eV": 5.77, "magnetic_order": "none"}, "notes_on_the_results": {"notes": ["Spin–orbit coupling doesn't change the gap in r²SCAN on this structure, and so is taken not to change HSE06's."], "on_the_method": {"known_error": "In our tests on 19 crystals other than halides to which it gave over 6 eV, HSE06 missed the measured gap, mostly an edge of absorption, by 0.65 eV on average, and was usually too narrow."}}, "run_times": {"this_property": ["HSE06 single point with band energies (30 atoms, 18 k-points, bands at 6 k-points): 28 s on 16 vCPUs (AMD EPYC).", "r²SCAN+SOC single point with band energies (30 atoms, 32 k-points, with a search for the band edges over many further k-points): 22 s on 16 vCPUs (AMD EPYC).", "Together these used 13 vCPU-minutes.", "Of these, the runs added for a study of the band edges with spin–orbit coupling (methods run: r²SCAN+SOC) used 5.9 vCPU-minutes.", "A calculation may also rest on runs that weren't added for it."]}}